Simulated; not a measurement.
{"property": "XPS core-level shifts at a defect", "host": "4H-SiC", "formula": "SiC", "space_group": "P6_3mc", "defect": "Ti on a site of Si next to an interstitial C", "symbol": "Ti_Si–C_i(-2)", "charge": -2, "series": ["Core-level shifts of Ti in 4H-SiC", "Core-level shifts of the host's atoms around a guest on a site of Si next to an interstitial C in 4H-SiC"], "method": "Every value is calculated by DFT, and not measured, in the plane-wave PAW program VASP 6.6.1. The cell has 160 sites, on a lattice from r²SCAN in our DFT code, with one mean-value k-point, a cutoff of 410 eV and the PAW files C, Si_GW and Ti_sv. The start is the lowest state of this charge in an earlier search of many sites, shapes and spins, in r²SCAN and HSE06. Its relaxation is in the meta-GGA r²SCAN, as a closed shell. That state's bonds, charges and core levels are used to choose at most three atoms, within 5.5 Å of the defect. On that structure, r²SCAN, the screened hybrid HSE06 and the GGA PBEsol give each one's binding energy as the difference of two total energies (ΔSCF), without and with a whole core hole. Its electron leaves the cell, the valence electrons relax, and the atoms and the other core electrons are held. The hole has no spin, and there is no spin–orbit coupling. Such an energy holds a constant of the PAW file, so only its shift is given, from a reference in the same supercell. Our own code aligns each cell with the perfect one by its far atoms' core levels, and takes out the potential of a charged defect's images, as Kumagai and Oba's point charges (Phys. Rev. B 89, 195205) in the crystal's calculated static permittivity. Bader charges are from critic2, with the smooth valence density summed in the whole density's basins, so they can differ from all-electron ones. The warm-ups start from neutral atoms' density, which in a charged cell draws a harmless warning from VASP's mixer (BRMIX).", "definitions": "A positive shift is to a higher binding energy. It's that between two peaks of one sample, with one Fermi level, in the limit of few defects. A defect that moves the Fermi level also moves all the peaks together, which isn't counted. A charged defect's own potential is counted, with no screening by free carriers or by a nearby defect of the other sign. The initial-state part is from the Kohn–Sham core level in the ground state, and the screening part is the rest, which is negative where the electrons screen the hole better than at the reference. The final state is the one that an SCF with a closed shell reached, and there are no satellites, widths or intensities. Few atoms lie beside a dilute defect, so a shift doesn't show that its peak could be seen. A small v is a vacancy.", "lab_check": "This method missed its lab check, whose mark was a mean miss of 25%. On 36 shifts of a host's atom with one or two known bonds changed, r²SCAN's mean miss was 0.63 eV, or 56% of the measured shifts' mean size (59% in HSE06 and 52% in PBEsol). Of the 34 that were measured at 0.3 eV or more, it gave 33 the right sign and 1 almost no shift, but it gave the smaller shift of Si–H in silicon the wrong sign. All are lines of O, C, Si, Ge or As, so no metal's line was checked, and none was measured at a lone defect in a bulk crystal. They are of the same bond at a surface, at an interface or in a film, where its strain, screening and charge differ. Our shift was too large in 13 of the 14 where our defect was charged (mostly O–H), and too small in 15 of the 22 where it was neutral. On 6 shifts between two forms of a guest, mostly in heavily doped or implanted samples, r²SCAN's mean miss was 2.55 eV (89%), with every sign right. Most of that miss is from two shifts in SiO₂ between forms of opposite charge, which it made about 2.5 times too large.", "known_error": "In our tests in r²SCAN, a cell about twice as large moved 35 shifts at 16 charged defects by a mean 0.02 eV (1.5% of their mean size) and at most 0.08, and 12 shifts at 6 neutral ones by a mean 0.04 eV (6%) and at most 0.15, at a deep defect in silicon. A cutoff of 600 eV with harder PAW files for the light elements moved 20 shifts by a mean 0.01 eV (0.7%). Like atoms' core levels in the perfect cells differ by up to 0.04 eV, and mostly by under 0.01, so a shift of under 0.1 eV means little. Searching 61 defects again, with three times the random moves, found a lower state at 7 of their 183 stable charges (4%).", "notes": ["In our tests on a few gas molecules, the frozen core of this PAW file for Si made Si 2p shifts about 10% larger than all-electron ΔSCF's in PySCF with bonds to F or Cl, and about 20% with bonds to O."], "lines": [{"line": "Ti 2p", "atom": "Ti2", "which": "the defect's own Ti", "neighbours_in_r²SCAN": "5 C at 1.96 to 2.07 Å", "Bader_charge_in_r²SCAN_e": 1.71, "against": "the line of Ti_Si(0) in the same crystal", "shift_eV": {"r²SCAN": -2.02, "HSE06": -2.1, "PBEsol": -1.86}, "agreement_between_methods": "The three methods agree on the sign. They span 0.24 eV, or 12% of their mean size.", "parts_in_r²SCAN_eV": {"initial_state": -2.03, "screening": 0.01}, "alignment_and_images_included_in_r²SCAN_eV": -0.63, "reference_sites_in_r²SCAN": [{"neighbours": "4 C at 2.00 to 2.02 Å", "Bader_charge_e": 1.77}]}, {"line": "C 1s", "atom": "C1", "which": "part of the defect itself, on no site of C's own or sharing one", "neighbours_in_r²SCAN": "1 C at 1.46 Å, 2 Si at 1.73 to 1.85 Å and 1 Ti at 1.96 Å", "Bader_charge_in_r²SCAN_e": -1.72, "against": "the mean line of C's sites in the perfect crystal", "note": "With the hole the far atoms feel only part of the charge that they do of a hole in the perfect crystal (62% in PBEsol). So some charge may have fallen towards that hole, or another final state may lie close by, and this shift is less sure.", "shift_eV": {"r²SCAN": -2.4, "HSE06": -2.43, "PBEsol": -2.19}, "agreement_between_methods": "The three methods agree on the sign. They span 0.24 eV, or 10% of their mean size.", "parts_in_r²SCAN_eV": {"initial_state": -2.12, "screening": -0.28}, "alignment_and_images_included_in_r²SCAN_eV": -0.61, "reference_sites_in_r²SCAN": [{"share": 0.5, "neighbours": "4 Si at 1.88 to 1.90 Å", "Bader_charge_e": -2.73, "shift_from_the_mean_eV": -0.03}, {"share": 0.5, "neighbours": "4 Si at 1.89 Å", "Bader_charge_e": -2.73, "shift_from_the_mean_eV": 0.03}]}, {"line": "Si 2p", "atom": "Si5", "which": "the Si whose bonds the defect changes most, or one of several such, which is on or near a site of its own, 1.9 Å from the nearest part of the defect", "neighbours_in_r²SCAN": "5 C at 1.85 to 1.95 Å", "Bader_charge_in_r²SCAN_e": 2.79, "against": "the line of Si on the same kind of site in the perfect crystal", "shift_eV": {"r²SCAN": -1.26, "HSE06": -1.27, "PBEsol": -1.19}, "shift_from_the_mean_line_of_all_its_sites_eV": {"r²SCAN": -1.24, "HSE06": -1.25, "PBEsol": -1.17}, "agreement_between_methods": "The three methods agree on the sign. They span 0.08 eV, or 6% of their mean size.", "parts_in_r²SCAN_eV": {"initial_state": -1.13, "screening": -0.13}, "alignment_and_images_included_in_r²SCAN_eV": -0.59, "reference_sites_in_r²SCAN": [{"share": 0.5, "neighbours": "4 C at 1.88 to 1.89 Å", "Bader_charge_e": 2.74, "shift_from_the_mean_eV": -0.02}, {"is_this_atom's": true, "share": 0.5, "neighbours": "4 C at 1.89 to 1.90 Å", "Bader_charge_e": 2.73, "shift_from_the_mean_eV": 0.02}]}], "structure_in_r²SCAN": {"shape": "One Ti lies on a 4-fold site of Si, with 5 C at 1.96 to 2.07 Å. One C lies 0.78 Å from a 4-fold site of C, with 1 C at 1.46 Å, 2 Si at 1.73 to 1.85 Å and 1 Ti at 1.96 Å. Those two atoms are 1.96 Å apart. Of the host's other atoms, these have drawn apart: Si–C from 1.88 to 2.86 Å. The site of Si that holds Ti is of kind 1 of 2, which has 4 C at 1.88 to 1.89 Å in the perfect crystal. The site of C that holds C and C is of kind 1 of 2, which has 4 Si at 1.88 to 1.90 Å in the perfect crystal.", "largest_force_eV_per_Å": 0.02, "triplet_above_the_closed_shell_at_this_structure_and_k_point_eV": 1.46, "nearest_and_most_shifted_atoms": {"columns": "atom, x, y and z (Å from the defect's middle), Bader charge (e), and initial-state shift (eV; C 1s, Si 2p and Ti 2p) from its own site in the perfect crystal, or for one of the defect's own atoms from its reference", "rows": ["C1 -0.367 -0.823 -0.390 -1.72 -2.12", "Ti2 0.367 0.823 0.390 +1.71 -2.03", "C3 1.098 -0.814 -0.389 -1.72 -2.07", "Si4 -1.405 -1.925 0.450 +2.75 -1.45", "Si5 0.362 -0.969 -2.088 +2.79 -1.13", "C6 0.368 0.754 2.439 -2.59 -1.22", "C7 -1.345 1.789 -0.268 -2.60 -1.64", "C8 2.078 1.794 -0.267 -2.60 -1.61", "C9 -2.900 -1.018 -0.203 -2.74 -1.07", "C10 -1.183 -1.930 -2.783 -2.71 -1.01", "Si11 2.134 -1.916 0.454 +2.75 -1.45", "Si12 -2.700 -1.030 -2.087 +2.71 -0.68", "Si13 -2.730 0.768 0.393 +2.74 -0.81", "C14 0.364 0.804 -2.751 -2.74 -0.93", "C15 -1.202 -3.688 -0.201 -2.74 -0.63", "Si16 -1.194 1.654 -2.092 +2.74 -0.91"]}, "references": {"Ti_Si(0)": "One Ti lies on a 4-fold site of Si, with 4 C at 2.00 to 2.02 Å. The site of Si that holds Ti is of kind 1 of 2, which has 4 C at 1.88 to 1.89 Å in the perfect crystal."}, "primitive_cell_Å": ["3.0779 0.0000 0.0000", "-1.5390 2.6655 0.0000", "0.0000 0.0000 10.0772"], "supercell_matrix": [[0, 4, 0], [2, -1, -1], [-5, -2, 0]], "nearest_image_Å": 12.3}, "run_times": ["r²SCAN relaxation in VASP, with core levels and a triplet's single point, 2 runs (160 to 161 atoms): 341 to 411 s each on 16 vCPUs (AMD EPYC, Intel Xeon).", "r²SCAN relaxation of the perfect cell in VASP, with core levels and Bader charges (160 atoms): 369 s on 16 vCPUs (AMD EPYC).", "r²SCAN single point in VASP, and its Bader charges in critic2, 3 runs (160 to 161 atoms): 228 to 319 s each on 16 vCPUs (AMD EPYC, Intel Xeon).", "r²SCAN single points without a core hole and with each, in VASP, from a semilocal warm-up, 4 runs (160 to 161 atoms): 379 to 1,242 s each on 16 vCPUs (AMD EPYC, Intel Xeon).", "HSE06 single point without a core hole, in VASP, from a semilocal warm-up, 3 runs (160 to 161 atoms): 464 to 651 s each on 16 vCPUs (AMD EPYC).", "HSE06 single point with a core hole, in VASP, from a semilocal warm-up, 8 runs (160 to 161 atoms): 373 to 1,147 s each on 16 vCPUs (AMD EPYC, Intel Xeon).", "PBEsol single points without a core hole and with each, in VASP, from a semilocal warm-up, 4 runs (160 to 161 atoms): 191 to 347 s each on 16 vCPUs (AMD EPYC, Intel Xeon).", "PBEsol single point without a core hole, in VASP, from a semilocal warm-up (160 atoms): 72 s on 16 vCPUs (AMD EPYC)."]}